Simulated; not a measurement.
{"material": "amorphous La₀.₉Sc₀.₁O₁.₅ on Ga₂AsP", "family": "amorphous insulators on silicon, germanium and other cubic channels", "design": {"channel": "Ga2AsP", "host": "La", "guest": "Sc", "share": 0.1, "nitrogen": 0}, "what": "one periodic stack of amorphous La₀.₉Sc₀.₁O₁.₅ and Ga₂AsP(001), with two interfaces", "formula": "Ga48La40Sc4As20O78P20", "method": "A stack is periodic, with two abrupt interfaces on Ga₂AsP(001), and has no native oxide, interlayer, hydrogen or fixed charge. Both of the channel's faces end in Ga. The insulator has just enough extra anions to take the electrons of the faces' cut bonds. The channel is an unstrained, ordered cell of eight atoms, and not a random alloy. The insulator was melted and quenched between the faces by the learned potential PET-MAD, with every mass set to 25 u, under restraints that keep the channel whole, its back bonds free of anions, the anions apart and the film unpolarised. Then r²SCAN relaxed it for up to about eight steps at one k-point, with the channel's inner planes held, and lined up the two sides by the potentials at their atoms. The insulator's edges are medians over 6 cells of the glass alone, which PET-MAD quenched and r²SCAN relaxed. They are from PBE0 with 1/ε∞ of exact exchange, in one snapshot of PET-MAD's zero-point and 300 K vibrations. The channel's edges are HSE06's at r²SCAN's lattice, with the valence edge raised as spin–orbit coupling raises r²SCAN's. The code is our DFT code, but for the channel's lattice and spin–orbit shift and the glass's ε∞, which are VASP's.", "check_against_measurements": {"summary": "This method failed its check, against internal photoemission from one group on 12 channels and photoemission from seven groups on silicon. Between channels, a change in the insulator's conduction edge over the channel's valence edge was 0.68 eV off (root mean square), where 0.5 was allowed and predicting no change gives 0.70. A change of insulator was 0.69 eV off for electrons, against 0.64, and 0.87 for holes, against 0.92. Without silica, both were about twice as far off as predicting no change. Against internal photoemission, the conduction edges of insulators other than silica lay 0.5 eV too low on silicon, on average, and 0.5 eV too high on germanium. Barriers for holes were 0.7 eV too high on average, and Al₂O₃'s and HfO₂'s on silicon 0.9 to 2.3 eV too high. Nine of the alloy channels weren't compared, SiGe among them. The channel's gap, which the barrier for electrons subtracts, is unchecked, as are the density, the permittivity and the bonds.", "properties": {}}, "caveats": ["The potential feels no long-range field, and it sets where the ions near the interface end up, and so the interface's dipole. Melting eight pairs again in r²SCAN moved their mean barriers by up to 0.7 eV, and the standard errors leave that out.", "A stack has a gap if r²SCAN gives it over 0.3 eV at its one k-point. The others are averaged in, and the mean is unsound if they are the majority.", "By our own rule, a cell is partly crystallised if its cations' strongest Bragg peak is over half a perfect crystal's. Glassy ones have 0.15 to 0.4 of it, and some lie between.", "The hybrid's gaps of these glasses can miss those of real films by about 2 eV either way. Silica's is 9.9 eV against a measured 8.9 (Afanas'ev and Stesmans, 2000)."], "this_stack": {"electron_barrier_ev": 1.249, "hole_barrier_ev": 1.928, "r2scan_gap_at_one_k_point_ev": 2.039}, "mean_of_all_stacks": {"electron_barrier_ev": 1.452, "hole_barrier_ev": 1.725, "percent_with_a_gap": 90.0}, "partly_crystallised": false, "strongest_bragg_peak_of_the_cations": 0.399, "mean_atom_of_the_channel_faces": {"bonds_to_insulator_anions": 2.0, "bonds_to_insulator_cations": 0.0, "bonds_along_the_face": 0.0, "share_with_under_four_bonds": 0.0}, "largest_force_left_ev_angstrom": 0.069, "quench_ps": 13.8, "structure_from_learned_potential": {"lattice_angstrom": [[11.115, 0.0, 0.0], [0.0, 11.115, 0.0], [0.0, 0.0, 33.456]], "sites_fractional": [["Ga", 0.9983, 0.0122, 0.414], ["Ga", 0.205, 0.2286, 0.4174], ["Ga", 0.9812, 0.4734, 0.413], ["Ga", 0.1679, 0.7214, 0.4261], ["Ga", 0.5166, 0.0584, 0.4193], ["Ga", 0.7617, 0.2683, 0.4051], ["Ga", 0.5218, 0.5253, 0.4195], ["Ga", 0.7389, 0.725, 0.419], ["P", 0.1198, 0.3688, 0.3729], ["As", 0.3656, 0.1359, 0.3761], ["P", 0.1096, 0.8672, 0.3769], ["As", 0.359, 0.6333, 0.3839], ["P", 0.6207, 0.3891, 0.3729], ["As", 0.875, 0.1245, 0.3685], ["P", 0.623, 0.8833, 0.3815], ["As", 0.8699, 0.6196, 0.3737], ["Ga", 0.0054, 0.2488, 0.3296], ["Ga", 0.2437, 0.9948, 0.3344], ["Ga", 0.9993, 0.7464, 0.3319], ["Ga", 0.2493, 0.5027, 0.335], ["Ga", 0.5032, 0.2541, 0.3326], ["Ga", 0.7398, 0.994, 0.3327], ["Ga", 0.4978, 0.7526, 0.3377], ["Ga", 0.7439, 0.5017, 0.3304], ["P", 0.125, 0.125, 0.2907], ["As", 0.375, 0.375, 0.2907], ["P", 0.125, 0.625, 0.2907], ["As", 0.375, 0.875, 0.2907], ["P", 0.625, 0.125, 0.2907], ["As", 0.875, 0.375, 0.2907], ["P", 0.625, 0.625, 0.2907], ["As", 0.875, 0.875, 0.2907], ["Ga", 0.0044, 0.0, 0.2492], ["Ga", 0.2456, 0.25, 0.2492], ["Ga", 0.0044, 0.5, 0.2492], ["Ga", 0.2456, 0.75, 0.2492], ["Ga", 0.5044, 0.0, 0.2492], ["Ga", 0.7456, 0.25, 0.2492], ["Ga", 0.5044, 0.5, 0.2492], ["Ga", 0.7456, 0.75, 0.2492], ["P", 0.125, 0.375, 0.2076], ["As", 0.375, 0.125, 0.2076], ["P", 0.125, 0.875, 0.2076], ["As", 0.375, 0.625, 0.2076], ["P", 0.625, 0.375, 0.2076], ["As", 0.875, 0.125, 0.2076], ["P", 0.625, 0.875, 0.2076], ["As", 0.875, 0.625, 0.2076], ["Ga", 0.0044, 0.25, 0.1661], ["Ga", 0.2456, 0.0, 0.1661], ["Ga", 0.0044, 0.75, 0.1661], ["Ga", 0.2456, 0.5, 0.1661], ["Ga", 0.5044, 0.25, 0.1661], ["Ga", 0.7456, 0.0, 0.1661], ["Ga", 0.5044, 0.75, 0.1661], ["Ga", 0.7456, 0.5, 0.1661], ["P", 0.125, 0.125, 0.1246], ["As", 0.375, 0.375, 0.1246], ["P", 0.125, 0.625, 0.1246], ["As", 0.375, 0.875, 0.1246], ["P", 0.625, 0.125, 0.1246], ["As", 0.875, 0.375, 0.1246], ["P", 0.625, 0.625, 0.1246], ["As", 0.875, 0.875, 0.1246], ["Ga", 0.0054, 0.0016, 0.0836], ["Ga", 0.2521, 0.2457, 0.0814], ["Ga", 0.0093, 0.495, 0.0824], ["Ga", 0.2464, 0.7478, 0.0818], ["Ga", 0.5074, 0.9986, 0.0833], ["Ga", 0.7469, 0.2487, 0.0835], ["Ga", 0.4962, 0.5074, 0.0813], ["Ga", 0.7511, 0.7437, 0.0848], ["P", 0.1331, 0.3746, 0.0384], ["As", 0.3887, 0.1227, 0.038], ["P", 0.1263, 0.8782, 0.0423], ["As", 0.3697, 0.6329, 0.0343], ["P", 0.6233, 0.3734, 0.0432], ["As", 0.8862, 0.1349, 0.0399], ["P", 0.6329, 0.8702, 0.045], ["As", 0.8818, 0.6225, 0.0406], ["Ga", 0.0468, 0.2292, 0.9951], ["Ga", 0.249, 0.0004, 0.0005], ["Ga", 0.9901, 0.7725, 0.0012], ["Ga", 0.2619, 0.4818, 0.9919], ["Ga", 0.4906, 0.2788, 0.9973], ["Ga", 0.7713, 0.9786, 0.0073], ["Ga", 0.5347, 0.7431, 0.9992], ["Ga", 0.7304, 0.5111, 0.0039], ["O", 0.3607, 0.8955, 0.7697], ["O", 0.8817, 0.6907, 0.8], ["O", 0.227, 0.4686, 0.5447], ["La", 0.6031, 0.2439, 0.6613], ["La", 0.1549, 0.9587, 0.737], ["La", 0.3169, 0.6799, 0.7736], ["O", 0.0327, 0.0694, 0.6576], ["O", 0.7787, 0.1999, 0.6087], ["La", 0.8236, 0.2347, 0.7681], ["O", 0.6689, 0.6706, 0.5876], ["O", 0.6392, 0.5243, 0.8606], ["O", 0.6301, 0.91, 0.8642], ["La", 0.587, 0.2875, 0.4918], ["La", 0.8671, 0.4265, 0.6793], ["O", 0.4215, 0.2442, 0.5286], ["O", 0.1236, 0.7828, 0.7806], ["O", 0.6532, 0.1642, 0.4333], ["La", 0.0237, 0.1643, 0.5967], ["Sc", 0.2688, 0.5052, 0.8832], ["O", 0.1935, 0.4974, 0.9416], ["O", 0.4502, 0.1775, 0.8056], ["O", 0.51, 0.5966, 0.7786], ["O", 0.7876, 0.1973, 0.8901], ["O", 0.3659, 0.3643, 0.9753], ["La", 0.0396, 0.5053, 0.5763], ["O", 0.9478, 0.3179, 0.5524], ["O", 0.846, 0.481, 0.6107], ["La", 0.984, 0.5191, 0.9407], ["La", 0.94, 0.1997, 0.4925], ["La", 0.6138, 0.1357, 0.8515], ["O", 0.0958, 0.5694, 0.4413], ["O", 0.9061, 0.0001, 0.461], ["O", 0.2834, 0.9149, 0.955], ["La", 0.0507, 0.7242, 0.8444], ["O", 0.7412, 0.1441, 0.5172], ["O", 0.6936, 0.8486, 0.7416], ["La", 0.553, 0.5687, 0.6329], ["La", 0.2643, 0.4796, 0.4797], ["La", 0.8614, 0.9808, 0.6919], ["O", 0.0392, 0.7222, 0.9515], ["O", 0.5569, 0.2692, 0.9463], ["O", 0.2268, 0.5586, 0.825], ["La", 0.2922, 0.0227, 0.8316], ["La", 0.6619, 0.622, 0.7306], ["La", 0.7456, 0.8661, 0.9202], ["O", 0.1509, 0.0915, 0.8839], ["O", 0.9553, 0.3174, 0.8168], ["O", 0.5059, 0.7085, 0.6877], ["O", 0.1079, 0.1115, 0.4392], ["O", 0.5548, 0.8113, 0.9497], ["O", 0.8077, 0.9202, 0.629], ["O", 0.8177, 0.4802, 0.7528], ["O", 0.612, 0.6051, 0.9834], ["La", 0.9952, 0.2263, 0.8776], ["La", 0.989, 0.6614, 0.7373], ["O", 0.9818, 0.0892, 0.7395], ["O", 0.2047, 0.6148, 0.7157], ["La", 0.7247, 0.6425, 0.5206], ["O", 0.0695, 0.3285, 0.646], ["O", 0.2441, 0.1655, 0.5826], ["O", 0.2265, 0.1727, 0.7052], ["O", 0.5279, 0.0649, 0.6274], ["La", 0.9852, 0.8449, 0.5057], ["La", 0.3117, 0.2253, 0.9151], ["O", 0.1593, 0.7921, 0.475], ["La", 0.3666, 0.3525, 0.5847], ["La", 0.7598, 0.8706, 0.8095], ["La", 0.0915, 0.9267, 0.9235], ["La", 0.7008, 0.9674, 0.4774], ["O", 0.336, 0.5394, 0.6339], ["O", 0.21, 0.8454, 0.8721], ["O", 0.0575, 0.3715, 0.729], ["O", 0.0537, 0.0615, 0.5313], ["O", 0.4619, 0.442, 0.4629], ["O", 0.4853, 0.1183, 0.7118], ["La", 0.5539, 0.4983, 0.9201], ["La", 0.8141, 0.4926, 0.8265], ["O", 0.968, 0.5456, 0.8749], ["Sc", 0.0497, 0.207, 0.6974], ["O", 0.7092, 0.0314, 0.9592], ["O", 0.9151, 0.8684, 0.8747], ["O", 0.8154, 0.77, 0.4658], ["O", 0.9814, 0.2896, 0.9483], ["La", 0.4999, 0.9066, 0.716], ["O", 0.6274, 0.6286, 0.4447], ["O", 0.8107, 0.2237, 0.6969], ["O", 0.0666, 0.6557, 0.6245], ["O", 0.1752, 0.339, 0.8706], ["O", 0.4165, 0.0716, 0.8843], ["O", 0.5819, 0.3723, 0.6002], ["O", 0.7419, 0.8785, 0.5351], ["O", 0.7765, 0.4528, 0.9544], ["La", 0.1521, 0.3554, 0.7956], ["O", 0.3934, 0.6283, 0.9007], ["O", 0.7068, 0.4298, 0.5244], ["O", 0.8793, 0.353, 0.4375], ["O", 0.9256, 0.6698, 0.5462], ["O", 0.7515, 0.0683, 0.803], ["La", 0.4973, 0.415, 0.8132], ["O", 0.3874, 0.2898, 0.6514], ["La", 0.2788, 0.1118, 0.5114], ["La", 0.2387, 0.7134, 0.656], ["La", 0.8555, 0.7179, 0.6183], ["Sc", 0.3679, 0.1906, 0.752], ["O", 0.3394, 0.3691, 0.7546], ["La", 0.7604, 0.2345, 0.9546], ["Sc", 0.7634, 0.3557, 0.5768], ["O", 0.2953, 0.9055, 0.6824], ["O", 0.1474, 0.1128, 0.9741], ["O", 0.6754, 0.3192, 0.8109], ["O", 0.4816, 0.0398, 0.4729], ["O", 0.2295, 0.2811, 0.4702], ["O", 0.6455, 0.4536, 0.6823], ["La", 0.324, 0.0904, 0.6468], ["La", 0.4102, 0.8382, 0.9042], ["O", 0.4104, 0.3873, 0.8796], ["La", 0.6902, 0.0249, 0.5841], ["La", 0.2479, 0.4075, 0.6883], ["O", 0.2107, 0.1457, 0.7858], ["O", 0.0088, 0.8405, 0.7059], ["O", 0.8397, 0.6421, 0.685], ["O", 0.8831, 0.8835, 0.9802]]}, "structure_after_r2scan": {"lattice_angstrom": [[11.115, 0.0, 0.0], [0.0, 11.115, 0.0], [0.0, 0.0, 33.456]], "sites_fractional": [["Ga", 0.0006, 0.0092, 0.4129], ["Ga", 0.2012, 0.2308, 0.4165], ["Ga", 0.9838, 0.4735, 0.4119], ["Ga", 0.1719, 0.7185, 0.4251], ["Ga", 0.5165, 0.0593, 0.4196], ["Ga", 0.764, 0.2679, 0.4048], ["Ga", 0.5242, 0.5245, 0.4174], ["Ga", 0.7375, 0.7282, 0.418], ["P", 0.1191, 0.369, 0.3709], ["As", 0.3658, 0.1382, 0.3764], ["P", 0.1113, 0.8645, 0.3761], ["As", 0.3604, 0.6335, 0.3826], ["P", 0.6234, 0.3883, 0.3718], ["As", 0.8762, 0.1234, 0.368], ["P", 0.6218, 0.8851, 0.3809], ["As", 0.8702, 0.621, 0.3737], ["Ga", 0.0048, 0.2479, 0.3291], ["Ga", 0.244, 0.9951, 0.335], ["Ga", 0.9996, 0.7459, 0.3317], ["Ga", 0.2496, 0.5031, 0.3347], ["Ga", 0.5035, 0.2534, 0.3328], ["Ga", 0.7392, 0.9939, 0.3327], ["Ga", 0.4987, 0.7537, 0.3375], ["Ga", 0.7454, 0.5027, 0.3302], ["P", 0.125, 0.125, 0.2907], ["As", 0.375, 0.375, 0.2907], ["P", 0.125, 0.625, 0.2907], ["As", 0.375, 0.875, 0.2907], ["P", 0.625, 0.125, 0.2907], ["As", 0.875, 0.375, 0.2907], ["P", 0.625, 0.625, 0.2907], ["As", 0.875, 0.875, 0.2907], ["Ga", 0.0044, 0.0, 0.2492], ["Ga", 0.2456, 0.25, 0.2492], ["Ga", 0.0044, 0.5, 0.2492], ["Ga", 0.2456, 0.75, 0.2492], ["Ga", 0.5044, 0.0, 0.2492], ["Ga", 0.7456, 0.25, 0.2492], ["Ga", 0.5044, 0.5, 0.2492], ["Ga", 0.7456, 0.75, 0.2492], ["P", 0.125, 0.375, 0.2076], ["As", 0.375, 0.125, 0.2076], ["P", 0.125, 0.875, 0.2076], ["As", 0.375, 0.625, 0.2076], ["P", 0.625, 0.375, 0.2076], ["As", 0.875, 0.125, 0.2076], ["P", 0.625, 0.875, 0.2076], ["As", 0.875, 0.625, 0.2076], ["Ga", 0.0044, 0.25, 0.1661], ["Ga", 0.2456, 0.0, 0.1661], ["Ga", 0.0044, 0.75, 0.1661], ["Ga", 0.2456, 0.5, 0.1661], ["Ga", 0.5044, 0.25, 0.1661], ["Ga", 0.7456, 0.0, 0.1661], ["Ga", 0.5044, 0.75, 0.1661], ["Ga", 0.7456, 0.5, 0.1661], ["P", 0.125, 0.125, 0.1246], ["As", 0.375, 0.375, 0.1246], ["P", 0.125, 0.625, 0.1246], ["As", 0.375, 0.875, 0.1246], ["P", 0.625, 0.125, 0.1246], ["As", 0.875, 0.375, 0.1246], ["P", 0.625, 0.625, 0.1246], ["As", 0.875, 0.875, 0.1246], ["Ga", 0.0065, 0.0007, 0.0834], ["Ga", 0.252, 0.2459, 0.0813], ["Ga", 0.0097, 0.4946, 0.0823], ["Ga", 0.2473, 0.7464, 0.0818], ["Ga", 0.5081, 0.9982, 0.0832], ["Ga", 0.7491, 0.2461, 0.0837], ["Ga", 0.498, 0.5061, 0.0812], ["Ga", 0.7504, 0.7445, 0.0846], ["P", 0.1332, 0.374, 0.0386], ["As", 0.3898, 0.1237, 0.0385], ["P", 0.128, 0.8771, 0.0427], ["As", 0.3715, 0.6315, 0.0345], ["P", 0.6261, 0.3707, 0.0443], ["As", 0.8876, 0.1334, 0.0399], ["P", 0.6334, 0.8708, 0.0443], ["As", 0.8822, 0.6233, 0.0411], ["Ga", 0.0485, 0.227, 0.995], ["Ga", 0.2517, 0.9998, 0.0013], ["Ga", 0.9923, 0.7712, 0.0013], ["Ga", 0.2637, 0.4798, 0.9921], ["Ga", 0.4933, 0.2796, 0.9979], ["Ga", 0.7736, 0.978, 0.0063], ["Ga", 0.5395, 0.738, 0.9992], ["Ga", 0.7338, 0.5075, 0.0049], ["O", 0.3719, 0.892, 0.7686], ["O", 0.8891, 0.6902, 0.7995], ["O", 0.2343, 0.4737, 0.5443], ["La", 0.6116, 0.2403, 0.6606], ["La", 0.1663, 0.9535, 0.736], ["La", 0.328, 0.6754, 0.7724], ["O", 0.0477, 0.0665, 0.657], ["O", 0.7893, 0.1989, 0.6079], ["La", 0.8331, 0.2316, 0.7673], ["O", 0.6742, 0.6722, 0.5854], ["O", 0.6481, 0.5189, 0.8617], ["O", 0.6373, 0.9058, 0.8637], ["La", 0.5913, 0.2899, 0.4914], ["La", 0.8764, 0.4218, 0.678], ["O", 0.4139, 0.2615, 0.5234], ["O", 0.1334, 0.7773, 0.7801], ["O", 0.6534, 0.1655, 0.4326], ["La", 0.0299, 0.1638, 0.5968], ["Sc", 0.2744, 0.503, 0.883], ["O", 0.1986, 0.4962, 0.9416], ["O", 0.4588, 0.1781, 0.8059], ["O", 0.5212, 0.5941, 0.7787], ["O", 0.7932, 0.1984, 0.8896], ["O", 0.3658, 0.3606, 0.9765], ["La", 0.0464, 0.5056, 0.5745], ["O", 0.9569, 0.3168, 0.551], ["O", 0.8508, 0.4786, 0.6091], ["La", 0.9885, 0.5173, 0.9398], ["La", 0.9493, 0.2024, 0.4914], ["La", 0.6224, 0.1327, 0.8506], ["O", 0.1026, 0.5655, 0.4391], ["O", 0.9093, 0.0025, 0.4596], ["O", 0.2943, 0.9153, 0.9562], ["La", 0.0594, 0.7231, 0.8436], ["O", 0.7466, 0.1478, 0.5168], ["O", 0.7037, 0.8448, 0.7396], ["La", 0.5639, 0.5646, 0.6316], ["La", 0.2709, 0.4757, 0.4795], ["La", 0.8716, 0.9777, 0.6918], ["O", 0.0416, 0.7192, 0.9521], ["O", 0.559, 0.2708, 0.947], ["O", 0.2395, 0.5525, 0.8238], ["La", 0.3011, 0.02, 0.8314], ["La", 0.671, 0.6166, 0.7294], ["La", 0.7563, 0.8656, 0.9189], ["O", 0.1584, 0.0882, 0.8837], ["O", 0.9634, 0.3161, 0.8163], ["O", 0.5182, 0.703, 0.6865], ["O", 0.1145, 0.1049, 0.4362], ["O", 0.571, 0.7936, 0.9484], ["O", 0.8205, 0.9194, 0.6283], ["O", 0.8297, 0.4778, 0.7515], ["O", 0.6042, 0.5913, 0.9875], ["La", 0.0021, 0.2235, 0.877], ["La", 0.998, 0.6572, 0.7366], ["O", 0.9926, 0.0854, 0.7389], ["O", 0.2138, 0.6119, 0.7142], ["La", 0.7335, 0.6415, 0.5197], ["O", 0.0809, 0.3242, 0.6449], ["O", 0.2532, 0.1605, 0.5813], ["O", 0.2382, 0.1684, 0.705], ["O", 0.5366, 0.0581, 0.627], ["La", 0.9892, 0.8483, 0.5053], ["La", 0.3186, 0.2226, 0.9153], ["O", 0.1603, 0.79, 0.4735], ["La", 0.3706, 0.3518, 0.5844], ["La", 0.7625, 0.8658, 0.8076], ["La", 0.1014, 0.9233, 0.9235], ["La", 0.7062, 0.9718, 0.4777], ["O", 0.3462, 0.537, 0.6323], ["O", 0.2199, 0.8421, 0.8726], ["O", 0.0682, 0.3677, 0.7283], ["O", 0.0613, 0.0608, 0.5296], ["O", 0.4648, 0.4383, 0.4595], ["O", 0.4967, 0.116, 0.7115], ["La", 0.5566, 0.5016, 0.9209], ["La", 0.8206, 0.4903, 0.8259], ["O", 0.977, 0.5445, 0.874], ["Sc", 0.0618, 0.2026, 0.6973], ["O", 0.7134, 0.0311, 0.9581], ["O", 0.9283, 0.8672, 0.8757], ["O", 0.8148, 0.7735, 0.4642], ["O", 0.984, 0.2867, 0.948], ["La", 0.5098, 0.9036, 0.7139], ["O", 0.6275, 0.6289, 0.4426], ["O", 0.8205, 0.2196, 0.6963], ["O", 0.0743, 0.6567, 0.6222], ["O", 0.1822, 0.3368, 0.871], ["O", 0.4245, 0.0694, 0.8843], ["O", 0.5883, 0.3679, 0.5975], ["O", 0.7599, 0.8837, 0.5345], ["O", 0.7818, 0.4559, 0.9549], ["La", 0.161, 0.3534, 0.7952], ["O", 0.3978, 0.6281, 0.9003], ["O", 0.7156, 0.4306, 0.5223], ["O", 0.8831, 0.3525, 0.4359], ["O", 0.932, 0.668, 0.544], ["O", 0.7595, 0.064, 0.8021], ["La", 0.5036, 0.4123, 0.8138], ["O", 0.3972, 0.2865, 0.6509], ["La", 0.2785, 0.115, 0.5103], ["La", 0.2464, 0.7103, 0.6543], ["La", 0.8639, 0.7162, 0.6177], ["Sc", 0.3781, 0.1873, 0.7518], ["O", 0.3489, 0.3659, 0.7542], ["La", 0.7631, 0.2356, 0.9537], ["Sc", 0.7708, 0.353, 0.5749], ["O", 0.3054, 0.9006, 0.6811], ["O", 0.1499, 0.1104, 0.9746], ["O", 0.6838, 0.3186, 0.8094], ["O", 0.482, 0.0402, 0.4729], ["O", 0.2067, 0.2846, 0.4697], ["O", 0.6544, 0.4481, 0.6809], ["La", 0.3314, 0.0871, 0.6459], ["La", 0.4195, 0.8374, 0.9056], ["O", 0.4167, 0.3865, 0.8803], ["La", 0.7008, 0.0223, 0.5845], ["La", 0.2588, 0.4047, 0.6883], ["O", 0.2209, 0.1423, 0.7855], ["O", 0.0183, 0.836, 0.7051], ["O", 0.8471, 0.6376, 0.6832], ["O", 0.8874, 0.8836, 0.9803]]}, "definitions": "The barrier for holes is the channel's valence edge less the insulator's, and that for electrons is the insulator's conduction edge less the channel's. By our own rule, the glass's valence edge passes over one filled level for every 20 anions, which in oxides usually puts it 0.2 to 0.7 eV under the highest, and with nitrogen can put it further. Its conduction edge passes over up to as many empty levels that are spread over fewer than ten atoms.", "run_times": ["r²SCAN and HSE06 on the channel's crystal in our DFT code (8 atoms): 49 s on 16 vCPUs (AMD EPYC).", "melt, quench and vibrations of the glass with PET-MAD, 6 runs (95 atoms): 1,626 to 1,825 s each on 4 vCPUs (AMD EPYC).", "r²SCAN relaxation of the glass in our DFT code, 6 runs (95 atoms): 167 to 710 s each on 16 vCPUs (AMD EPYC, Intel Xeon).", "levels of the glass in our DFT code, once with HSE06 and twice with dielectric-dependent PBE0, 6 runs (95 atoms): 281 to 521 s each on 16 vCPUs (AMD EPYC).", "melt and quench of the insulator on the channel with PET-MAD, 10 runs (210 atoms): 858 to 1,467 s each on 16 vCPUs (AMD EPYC).", "r²SCAN relaxation of the stack in our DFT code, 10 runs (210 atoms): 253 to 633 s each on 16 vCPUs (AMD EPYC, Intel Xeon)."]}